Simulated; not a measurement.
{"reaction": "GeHI3 → GeHI2 + I", "what": "Loss of I from triiodogermane as a radical, in the gas", "about": "Each species is calculated as one uncharged molecule in vacuum, in its lowest form found, whatever its form in a real solid, liquid or vapour. Molecules are chosen to fill series, and some have never been made.", "series": ["Loss of I from MHI3 as a radical, in the gas", "Loss of X from GeHX3 as a radical, in the gas", "Loss of I from GeIₙH₄₋ₙ as a radical, in the gas"], "method": {"program": "The DFT code, in Gaussian basis sets, with all electrons and scalar relativity (X2C).", "structures": "Shapes, conformers and spins were searched with the learned potential OrbMol-v2. The lowest few of each spin were then relaxed in PBE0-D3(BJ), which also gave the harmonic vibrations. That used x2c-TZVPPall on C and H, and the energies' basis on other atoms.", "energies": "Single points on those structures, each with a search for lower electronic states, in x2c-TZVPPall (quadruple zeta from K on) with added diffuse functions, and with no counterpoise correction. Open shells are unrestricted, and so is a singlet where that lowers it. Each species has the spin that is lowest in ωB97M-V, which is the main method. ωB97M(2) is a double hybrid.", "CCSD(T)": "On restricted Hartree–Fock orbitals, in x2c-TZVPPall, plus MP2's change on going to x2c-QZVPPall with added diffuse functions. Hf to Hg instead have cc-pwCVTZ-PP and cc-pwCVQZ-PP, with core potentials. The valence is correlated, with any shells just under it, and the rest is frozen. It isn't extrapolated to a complete basis.", "thermal_terms": "An ideal gas at 1 bar, of rigid rotors with PBE0-D3(BJ)'s unscaled harmonic vibrations. The entropy of modes under about 100 cm⁻¹ is damped by Grimme's formula. Only one conformer counts, so entropies and free energies of floppy molecules are rough. All the methods share these terms, and the spin–orbit shift.", "charges_and_bond_orders": "Intrinsic charges and spin populations come from the DFT code's own form of intrinsic atomic orbitals, and bond orders are Wiberg–Mayer indices in similar orbitals.", "spin_orbit_coupling": "Its shift is that of self-consistent two-component PBE0, in a triple-zeta basis with spin–orbit core potentials on heavy atoms. A light degenerate radical has its first-order lowering instead, and a free F, Cl or Br atom has its hydride's shift plus that lowering (an atom's from the DFT code's built-in PBE atom)."}, "check_against_measurements": "On 36 measured main-group bond enthalpies (nearly all to H, halogens or alkyls, and none of them to Ga or In), ωB97M-V is off by a mean of 10 kJ/mol (3.1%), and passes the marks that were set beforehand. Its changes between like molecules are 18% off, and 40 of the 40 clear ones have the right sign. The other methods' mean errors are PBE0-D3(BJ) 4.7% on 39, r²SCAN-D4 5.4% on 39, ωB97M(2) 3.3%, CCSD(T) 3.3% on 38. Cases that the two ωB97M functionals were probably fitted to don't count for those.", "check_of_the_search": "Of 139 random reactions that were searched again, with 2.5 times the effort and other random starts, 0 of 263 species and 2 of 32 saddles came out over 4 kJ/mol lower. The largest fall in a barrier was 41 kJ/mol (13%). The reaction enthalpies moved by a mean of 0.1 kJ/mol (0.04%). That leaves out 1 whose repeat hadn't ended.", "products_less_reactants": {"enthalpy_at_298_K_kJ_per_mol": {"ωB97M-V": 229.7, "PBE0-D3(BJ)": 240.1, "r²SCAN-D4": 230.5, "ωB97M(2)": 249.1, "CCSD(T)": 246.6}, "agreement": "The 5 values agree on its sign. They span 19 kJ/mol, or 8% of ωB97M-V's.", "its_parts_kJ_per_mol": {"ωB97M-V electronic energy": 264.6, "spin–orbit shift": -31.4, "PBE0-D3(BJ) zero-point energy": -4.7, "heating to 298 K": 1.2}, "PBE0-D3(BJ)_entropy_at_298_K_J_per_mol_K": 147, "ωB97M-V_Gibbs_energy_at_1_bar_kJ_per_mol": {"298 K": 186, "500 K": 155, "700 K": 124}, "D3(BJ)_dispersion's_part_of_PBE0's_value_kJ_per_mol": 10.3}, "the_broken_bond_in_PBE0-D3(BJ)": {"ligand": "I", "distances_Å": {"Ge–I": 2.501}, "bond_order": 0.96, "relaxed_force_constant_N_per_m": 170, "ligand's_intrinsic_charge_e": -0.11, "ligand's_Bader_charge_e": -0.3, "electronic_energy_to_part_the_unrelaxed_fragments_kJ_per_mol": 275, "their_relaxation_afterwards_kJ_per_mol": {"the rest": -1, "the ligand": 0}}, "ceilings_on_the_rate": {"method": "A rough ceiling, as no path was searched: the equilibrium constant, times the rate at which the two products would rejoin if every collision of hard spheres 5 Å across did so, and at most kT/h. A barrier to rejoining, a change of spin or the need to line up makes the real rate lower, perhaps by powers of ten. It's the forward rate alone, in the high-pressure limit, so a small molecule at a reactor's pressure can be far slower, and a surface far faster. The rates aren't checked against measurements, and an error of 10 kJ/mol changes one 8-fold at 300 °C. The methods share their entropies, whose error can be tenfold too, and isn't in the spread.", "200 °C": {"log10_of_the_rate_per_s": {"ωB97M-V": -8.0, "PBE0-D3(BJ)": -9.1, "r²SCAN-D4": -8.0, "ωB97M(2)": -10.1, "CCSD(T)": -9.8}, "spread_across_methods_in_powers_of_ten": 2.1, "in_ωB97M-V": {"set_by": "the products' parting", "ΔH_kJ_per_mol": 229, "log10_of_the_prefactor_of_exp(−ΔH/RT)_per_s": 17.4}}, "300 °C": {"log10_of_the_rate_per_s": {"ωB97M-V": -3.5, "PBE0-D3(BJ)": -4.5, "r²SCAN-D4": -3.6, "ωB97M(2)": -5.3, "CCSD(T)": -5.1}, "spread_across_methods_in_powers_of_ten": 1.8, "in_ωB97M-V": {"set_by": "the products' parting", "ΔH_kJ_per_mol": 229, "log10_of_the_prefactor_of_exp(−ΔH/RT)_per_s": 17.4}}, "400 °C": {"log10_of_the_rate_per_s": {"ωB97M-V": -0.4, "PBE0-D3(BJ)": -1.2, "r²SCAN-D4": -0.5, "ωB97M(2)": -1.9, "CCSD(T)": -1.7}, "spread_across_methods_in_powers_of_ten": 1.5, "in_ωB97M-V": {"set_by": "the products' parting", "ΔH_kJ_per_mol": 229, "log10_of_the_prefactor_of_exp(−ΔH/RT)_per_s": 17.3}}}, "species": [{"species": "GeHI3", "name": "triiodogermane", "formula": "HGeI3", "spin": "singlet", "starts_relaxed": {"by the learned potential": 16, "by DFT, until clearly higher": 3}, "in_PBE0-D3(BJ)": {"bonds_to_the_centre": [{"ligand": "H", "count": 1, "distances_Å": {"Ge–H": 1.524}, "bond_order": 0.88, "relaxed_force_constant_N_per_m": 271, "ligand's_intrinsic_charge_e": -0.05}, {"ligand": "I", "count": 3, "distances_Å": {"Ge–I": 2.501}, "bond_order": 0.96, "relaxed_force_constant_N_per_m": 170, "ligand's_intrinsic_charge_e": -0.11}], "angles_degrees": {"H–Ge–I": [109], "I–Ge–I": [110]}, "centre's_charge_e": {"intrinsic": 0.39, "Bader": 1.16}, "dipole_moment_D": 0.72, "highest_filled_level_eV": -7.7, "orbital_gap_eV": 4.87, "zero_point_energy_kJ_per_mol": 26.6, "entropy_at_298_K_J_per_mol_K": 382, "strongest_harmonic_infrared_bands_[cm⁻¹,km/mol]": [[208, 2], [268, 88], [660, 196], [2152, 38]], "atoms_Å": "Ge 0.000 0.000 0.000; H 0.362 -1.478 0.085; I 0.110 0.729 -2.390; I 1.628 1.316 1.370; I -2.317 0.322 0.885"}}, {"species": "GeHI2", "name": "hydridodiiodogermanium", "formula": "HGeI2", "spin": "doublet", "⟨S²⟩_in_ωB97M-V": 0.756, "starts_relaxed": {"by the learned potential": 16, "by DFT, until clearly higher": 3}, "in_PBE0-D3(BJ)": {"bonds_to_the_centre": [{"ligand": "H", "count": 1, "distances_Å": {"Ge–H": 1.551}, "bond_order": 0.91, "relaxed_force_constant_N_per_m": 234, "ligand's_intrinsic_charge_e": -0.05}, {"ligand": "I", "count": 2, "distances_Å": {"Ge–I": 2.52}, "bond_order": 1.07, "relaxed_force_constant_N_per_m": 157, "ligand's_intrinsic_charge_e": -0.11}], "angles_degrees": {"H–Ge–I": [107], "I–Ge–I": [111]}, "centre's_charge_e": {"intrinsic": 0.27, "Bader": 0.9}, "centre's_intrinsic_spin_population": 0.62, "dipole_moment_D": 1.07, "highest_filled_level_eV": -6.69, "orbital_gap_eV": 2.62, "zero_point_energy_kJ_per_mol": 21.9, "entropy_at_298_K_J_per_mol_K": 348, "strongest_harmonic_infrared_bands_[cm⁻¹,km/mol]": [[221, 6], [258, 46], [502, 1], [612, 58], [2000, 74]], "atoms_Å": "Ge 0.000 0.000 0.000; H 1.156 -0.823 -0.628; I 0.807 2.382 0.159; I -0.428 -0.974 2.284"}}, {"species": "I", "name": "iodine atom", "formula": "I", "smiles": "[I]", "spin": "doublet", "⟨S²⟩_in_ωB97M-V": 0.753}], "run_times": ["search over shapes, conformers and spins, with the learned potential OrbMol-v2, 2 runs (4 to 5 atoms): 12 to 13 s each on 4 vCPUs (AMD EPYC).", "PBE0-D3(BJ) relaxations and vibrations, in the DFT code, 3 runs (1 to 5 atoms): 6 to 755 s each on 4 vCPUs (AMD EPYC).", "single points in four functionals, with PBE0's charges and bond orders, in the DFT code, 3 runs (1 to 5 atoms): 7 to 148 s each on 4 vCPUs (AMD EPYC).", "PBE0 single points without and with spin–orbit coupling, in the DFT code, 3 runs (1 to 5 atoms): 4 to 27 s each on 4 vCPUs (AMD EPYC).", "CCSD(T) in a triple-zeta basis, and MP2 in a quadruple-zeta one, in the DFT code (5 atoms): 49 s on 16 vCPUs (AMD EPYC).", "CCSD(T) in a triple-zeta basis, and MP2 in a quadruple-zeta one, in the DFT code (4 atoms): 90 s on 8 vCPUs (AMD EPYC).", "CCSD(T) in a triple-zeta basis, and MP2 in a quadruple-zeta one, in the DFT code (1 atoms): 5 s on 4 vCPUs (AMD EPYC).", "PBE0-D3(BJ) single points of the two unrelaxed fragments, in the DFT code (4 atoms): 8 s on 4 vCPUs (AMD EPYC)."]}